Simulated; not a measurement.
{"formula": "Sr2Ir3O8", "space_group": "C2/m", "property": "a calculation that gave no result", "of": {"calculation": "magnetocrystalline anisotropy", "settings": {"functional": "r2SCAN", "self-consistent": false}}, "method": {"name": "magnetocrystalline anisotropy, for the crystal as relaxed in r²SCAN", "program": "dft"}, "notes": ["The remaining notes are on the crystal's structure and ground state.", "The ground state's two gaps alone don't show whether spin–orbit coupling has inverted the bands.", "The magnetic orders were compared without spin–orbit coupling, which is strong on Ir, and can change which is lowest.", "r²SCAN can choose the wrong magnetic order, or give one to a crystal that really has none."], "caution": "The crystal's structure or ground state is in some doubt; see the notes after the results.", "structure": {"cell": {"a": 11.358, "b": 6.361, "c": 5.391, "beta": 110.76}, "sites": [["Sr", "4i", 0.2801, 0, 0.8325], ["Ir", "2a", 0, 0, 0], ["Ir", "4h", 0, 0.2546, 0.5], ["O", "4i", 0.0918, 0, 0.4088], ["O", "4i", 0.4013, 0, 0.5409], ["O", "8j", 0.097, 0.2189, 0.8868]], "relaxed_in": "r²SCAN", "starting_structure": "a calculated one from the Alexandria database"}, "ground_state": {"method": "r²SCAN", "program": "dft", "energy_above_hull_meV_per_atom": 27, "magnetic_order": "antiferromagnetic"}, "notes_on_the_results": {"notes": ["The anisotropy is not settled, since second variation couldn't be solved, and self-consistent runs alone aren't made for an order of so low a symmetry. The finest k-mesh has 48 points, with a smearing of 0.05 eV.", "The remaining notes are on the crystal's structure and ground state.", "In its magnetic order, a distortion strains the crystal by up to 0.9% and shifts atoms by up to 0.04 Å, which is averaged out in the structure that is given.", "Without a U, the gap in r²SCAN of a compound with moments on an open d shell can be several times too narrow."]}, "run_times": {"this_calculation": ["r²SCAN single point with force-theorem magnetic anisotropy, stopped by an error (26 atoms, 48 k-points, spin-polarised): 71 s on 16 vCPUs (AMD EPYC).", "r²SCAN single point (26 atoms, 48 k-points, spin-polarised): 21 s on 16 vCPUs (AMD EPYC).", "pymatgen, Ewald sums of magnetic dipoles: 2 s on 4 vCPUs (AMD EPYC).", "Together these used 25 vCPU-minutes."]}}